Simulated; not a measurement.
{"title": "HCl turning OH into H₂O, on hydroxylated monoclinic ZrO₂(-111), with 2.3 terminal OH, 2.3 bridging OH and 2.3 H₂O per nm²", "sort": "an anion's removal by an acid", "process": "chemical etching, by neutral molecules or atoms in a vacuum, with no ions, light or solvent", "equation": "*Zr + *OH + HCl(g) → *Zr–Cl + H₂O(g)", "notation": "A star marks an atom that is bound to the rest of the solid, a dot a dangling bond, and (g) one molecule or atom in the gas.", "surface": "hydroxylated monoclinic ZrO₂(-111), with 2.3 terminal OH, 2.3 bridging OH and 2.3 H₂O per nm².", "molecules": ["HCl, hydrogen chloride"], "series": [{"series": "A molecule parts over two of the surface's atoms (the proton's relay: none; the surface: hydroxylated monoclinic ZrO₂(-111), with 2.3 terminal OH, 2.3 bridging OH and 2.3 H₂O per nm²; the atoms to which its halves are drawn: Zr and OH)", "what_changes": "the etchant", "here": "HCl"}, {"series": "A molecule parts over two of the surface's atoms (the etchant: HCl; the surface: hydroxylated monoclinic ZrO₂(-111), with 2.3 terminal OH, 2.3 bridging OH and 2.3 H₂O per nm²; the atoms to which its halves are drawn: Zr and OH)", "what_changes": "the proton's relay", "here": "none"}, {"series": "A molecule parts over two of the surface's atoms (the etchant: HCl; the proton's relay: none; the atoms to which its halves are drawn: a cation and OH)", "what_changes": "the surface and its site", "here": "hydroxylated monoclinic ZrO₂(-111), with 2.3 terminal OH, 2.3 bridging OH and 2.3 H₂O per nm²; Zr and OH"}], "method": {"slab": "The slab was cut from the bulk crystal, with 3 trilayers, of which the lowest is held. Water was partly split on it, at places that were sought with the learned potential PET-MAD and ranked in r²SCAN+rVV10. Its back has the same ending, which is held too. For this record DFT relaxed all but the 54 held atoms of the slab's 144 (Zr₃₆H₂₄O₈₄), in a periodic cell of 11.97 by 12.18 Å at 114° (1.33 nm²) that is 27.5 Å high. The cell's sides and the held atoms' places were set beforehand, with our DFT code, another plane-wave PAW code.", "dft": "Plane-wave PAW DFT in VASP 6.6.1, with a cutoff of 500 eV, the Γ point alone, Gaussian smearing of 0.01 eV and a dipole correction. Each gas is one molecule in a box, at the same cutoff. The PAW datasets are VASP's Cl_h, H_GW, O_GW_new and Zr_sv_GW, whose projectors are applied in real space on slabs. Structures were converged on r²SCAN+rVV10's own forces, to 0.03 eV/Å unless a doubt says otherwise, by our optimiser, in which a learned potential only chooses the next point. Each energy is then a single point from a fresh start, with its total moment held at a whole number. Where a closed shell on a slab had orbitals that polarise easily, or a narrow gap, a start with opposed moments was tried too, and a triplet if that won, if the gap was narrow or, in r²SCAN+rVV10, if one atom had filled and empty levels close together. A molecule with a small gap was tried at other total moments. Other methods began from r²SCAN+rVV10's moments, and on a slab kept an open shell's total. The lowest state is given, and that search can miss a lower one. The values in HSE06-D3(BJ), rev-vdW-DF2 and RPBE are such single points on r²SCAN+rVV10's structures, and not those methods' own minima or saddles. RPBE has no dispersion term, so can put a state that dispersion binds, as it does a large adsorbed molecule, far too high. Short launches in RPBE start each run, seed its spins, and print the charges of r²SCAN+rVV10's orbitals, which they then hold still. Their energies and forces, of which VASP can warn, aren't used. HSE06's exact exchange is on VASP's coarser grid (PRECFOCK = Fast), which by an estimate puts about 1% of such cases off by 0.02 to 0.05 eV, or over 10% of a small value.", "search": "Paths were searched with the potential PET-MAD (PET-MAD-S 1.6, learned from r²SCAN without spin), with D3(BJ) added. From 5 choices of reacting atoms it relaxed 152 poses with the bonds half made, tried to climb from 6 of them to saddles, and drove the bonds from 16 other starts, and found 14 paths, repeats included. The choices were of these sorts: over two bonded atoms; over two atoms that aren't bonded. One of the lowest paths was then tried in DFT. A lower path, or another reaction altogether, may exist. Any barrier between the gas and the path's start wasn't searched for in DFT. Beside those counts, a second search from 25 new starts, with another learned potential, offered DFT one further path. The lowest product was also sought by a second search, from new starts.", "zero_point_terms": "They are harmonic, from the vibrations of 13 atoms at and around the reacting bonds, with all the others held. DFT's are from central differences of 0.03 Å, which soften the turning of an X–H, so that a free H₂'s or HF's reads up to about 200i cm⁻¹. "}, "known_errors": ["This sort of step hasn't been checked against measurements. Where 17 saddles from the same search were set against experiments, mostly for small molecules on silicon and metals, r²SCAN+rVV10's energy from the gas was off by 0.38 eV on average (70% of their mean size), and too low in 16. These checks, and any counts of repeated searches, are from calculations in our DFT code, another code. The quickest 26 of 28 steps that were searched afresh in both codes had the same sort of outcome, though in one a search found only a part of the path. Their r²SCAN+rVV10 barriers and other energies differed by a mean 0.018 eV (under 2%), and by at most 0.05 eV but for two reaction energies (0.13 and 0.28 eV), whose searches probably found different products. The other 2 weren't compared.", "In a random 44 steps with a whole barrier, a harder search from another seed moved that by a mean 0.04 eV (3%), and lowered no highest saddle by over 0.05 eV, but in two it found only a barrier 0.3 or 0.5 eV (5 or 48%) higher. Of eight with a partial or stray path, it lowered one by 1.05 eV (75% of those barriers' mean). Of 11 with no barrier, it gave a saddle in one. ", "Energies are electronic ones, extrapolated to no smearing, with no zero-point, thermal or entropy terms and no spin–orbit coupling. They hold for this slab and coverage, and the slab's size wasn't varied for this case."], "reacting_bonds": {"mechanism_searched": "The molecule's Cl goes to Zr. Its H goes to OH, which leaves as H₂O.", "site_and_mechanism": "over two atoms that aren't bonded", "bonds_to_form": ["Zr115–Cl145", "O131–H146"], "bonds_to_break": ["Cl145–H146"], "bonds_free_to_break_or_stay": ["O131–Zr105"]}, "outcome": "No barrier was found along this path. DFT followed it downhill to the reacted state. It starts 0.22 eV below the reactants apart, with the gas's nearest atom 2.3 Å from one of the surface's. The step's largest rise is from the path's end to the products apart.", "values": [{"quantity": "barrier from the path's start to its end", "definition": "No saddle was found, in r²SCAN+rVV10. The other methods didn't test that.", "eV": {"r²SCAN+rVV10": 0.0}}, {"quantity": "largest rise", "definition": "Each method's own largest rise from one state to a later one, between the reactants and the products, among the states that it calculated. In r²SCAN+rVV10 it's from the path's end to the products apart.", "eV": {"r²SCAN+rVV10": 1.19, "HSE06-D3(BJ)": 1.09, "rev-vdW-DF2": 1.05, "RPBE": 0.4}, "agreement": "The slab's 3 methods with dispersion span 0.14 eV, or 12% of r²SCAN+rVV10's value.", "zero_point_term_to_add_eV": {"r²SCAN+rVV10": -0.13}}, {"quantity": "reaction energy", "definition": "The energy of the products apart less that of the reactants apart. It's negative where the step releases energy. The surface after was relaxed from this path's end, and may not be in its lowest form.", "eV": {"r²SCAN+rVV10": -0.42, "HSE06-D3(BJ)": -0.55, "rev-vdW-DF2": -0.37, "RPBE": -0.46}, "agreement": "The slab's 3 methods with dispersion agree on the sign, and span 0.18 eV, or 43% of r²SCAN+rVV10's value. RPBE, without dispersion, has the same sign as r²SCAN+rVV10.", "zero_point_term_to_add_eV": {"r²SCAN+rVV10": 0.03}}, {"quantity": "reaction energy to the lowest product found", "definition": "The same equation's energy, to the lowest product of a separate search over sites and conformers, which a learned potential proposed and DFT relaxed. No path to that product was calculated. This case's series take this value. Its route or site: over two bonded atoms. In it Zr103 is bonded to O109, O97, O107, O118, O94, O86 and Cl145; Cl145 is bonded to Zr103.", "eV": {"r²SCAN+rVV10": -0.49, "HSE06-D3(BJ)": -0.61, "rev-vdW-DF2": -0.44, "RPBE": -0.41}, "agreement": "The slab's 3 methods with dispersion agree on the sign, and span 0.17 eV, or 35% of r²SCAN+rVV10's value. RPBE, without dispersion, has the same sign as r²SCAN+rVV10."}, {"quantity": "reaction energy before anything leaves", "definition": "The energy of the path's end less that of the reactants apart.", "eV": {"r²SCAN+rVV10": -1.61, "HSE06-D3(BJ)": -1.64, "rev-vdW-DF2": -1.42, "RPBE": -0.85}, "agreement": "The slab's 3 methods with dispersion agree on the sign, and span 0.22 eV, or 14% of r²SCAN+rVV10's value. RPBE, without dispersion, has the same sign as r²SCAN+rVV10.", "zero_point_term_to_add_eV": {"r²SCAN+rVV10": 0.17}}, {"quantity": "desorption energy of what leaves", "definition": "The energy of the products apart less that of the path's end. It includes the surface's relaxation afterwards, and no barrier to it was searched for.", "eV": {"r²SCAN+rVV10": 1.19, "HSE06-D3(BJ)": 1.09, "rev-vdW-DF2": 1.05, "RPBE": 0.4}, "agreement": "The slab's 3 methods with dispersion agree on the sign, and span 0.14 eV, or 12% of r²SCAN+rVV10's value. RPBE, without dispersion, has the same sign as r²SCAN+rVV10.", "zero_point_term_to_add_eV": {"r²SCAN+rVV10": -0.13}}], "states": {"about": "All of these are r²SCAN+rVV10's, unless a key names another method. An atom's number is its place in the cell, and a bonded neighbour is any atom within about 1.3 times the sum of the covalent radii, which at a saddle can be a mere contact. Energies count from the surface before the step, with any arriving gas far away. Stiff vibrations are the harmonic ones above 1300 cm⁻¹, of the atoms around the reacting bonds alone. A slab's gap and edges are those of the whole thin slab at its k-points, surface states and underside included, so they aren't the material's own. Where a molecule has no bound empty level, its LUMO is a state of its box. The dipole is the whole cell's, and is positive where its positive end is on top. Bader's charges are from VASP's smooth valence density, in basins that critic2 found, and in tests lay up to 0.23 e from those of our DFT code (about 6% of Si's, and 10% of H's). ", "in_order": [{"state": "the surface before the step", "is": "a minimum", "lengths_Å": {"O131–Zr105": 2.11}, "stiff_vibrations_per_cm": [3546, 3795], "bonded_neighbours_Å": {"Zr105": "O110 2.08, O131 2.11, O99 2.13, O108 2.17, O120 2.19, O96 2.19, O87 2.28", "Zr115": "O91 2.00, O110 2.06, O94 2.13, O118 2.17, O125 2.18, O121 2.19", "O131": "H142 0.96, Zr105 2.11"}, "bader_charges_e": {"Zr105": 2.68, "Zr115": 2.67, "O131": -1.33}, "gap_eV": {"r²SCAN+rVV10": 4.48, "HSE06-D3(BJ)": 5.58}, "band_edges_from_the_vacuum_eV": {"r²SCAN+rVV10": {"highest_filled": -6.65, "lowest_empty": -2.17}, "HSE06-D3(BJ)": {"highest_filled": -7.37, "lowest_empty": -1.79}}, "dipole_e_Å": -0.01}, {"state": "the arriving gas", "is": "a molecule of HCl", "lengths_Å": {"Cl145–H146": 1.28}, "stiff_vibrations_per_cm": [2979], "bonded_neighbours_Å": {"Cl145": "H146 1.28", "H146": "Cl145 1.28"}, "bader_charges_e": {"Cl145": -0.3, "H146": 0.3}, "homo_lumo_gap_eV": {"r²SCAN+rVV10": 7.79, "HSE06-D3(BJ)": 8.3}}, {"state": "the path's start", "is": "no minimum, but the point from which DFT's free relaxation began, as the potential's search placed it", "energy_eV": -0.22, "lengths_Å": {"Zr115–Cl145": 4.66, "O131–H146": 2.45, "Cl145–H146": 1.29, "O131–Zr105": 2.14}}, {"state": "the path's end", "is": "a minimum", "energy_eV": -1.61, "lengths_Å": {"Zr115–Cl145": 2.6, "O131–H146": 1.01, "Cl145–H146": 3.21, "O131–Zr105": 2.32}, "stiff_vibrations_per_cm": [1624, 2979, 3728, 3776], "bonded_neighbours_Å": {"Zr105": "O110 2.07, O99 2.12, O108 2.15, O96 2.17, O87 2.17, O120 2.17, O131 2.32", "Zr115": "O110 2.08, O91 2.10, O94 2.14, O121 2.19, O118 2.20, O125 2.28, Cl145 2.60", "O131": "H142 0.97, H146 1.01, Zr105 2.32", "Cl145": "Zr115 2.60", "H146": "O131 1.01"}, "bader_charges_e": {"Zr105": 2.67, "Zr115": 2.67, "O131": -1.35, "Cl145": -0.74, "H146": 0.7}, "gap_eV": {"r²SCAN+rVV10": 4.45, "HSE06-D3(BJ)": 5.55}, "dipole_e_Å": -0.12}, {"state": "the surface after the step", "is": "a minimum", "lengths_Å": {"Zr115–Cl145": 2.6}, "stiff_vibrations_per_cm": [3837], "bonded_neighbours_Å": {"Zr105": "O110 2.03, O87 2.10, O120 2.11, O99 2.12, O108 2.16, O96 2.17", "Zr115": "O91 2.09, O110 2.13, O121 2.18, O118 2.18, O94 2.20, O125 2.21, Cl145 2.60", "Cl145": "Zr115 2.60"}, "bader_charges_e": {"Zr105": 2.63, "Zr115": 2.68, "Cl145": -0.74}, "gap_eV": {"r²SCAN+rVV10": 4.44, "HSE06-D3(BJ)": 5.51}, "band_edges_from_the_vacuum_eV": {"r²SCAN+rVV10": {"highest_filled": -6.84, "lowest_empty": -2.4}, "HSE06-D3(BJ)": {"highest_filled": -7.54, "lowest_empty": -2.03}}, "dipole_e_Å": -0.18}, {"state": "the leaving gas", "is": "a molecule of H₂O", "lengths_Å": {"O131–H146": 0.96}, "stiff_vibrations_per_cm": [1634, 3782, 3885], "bonded_neighbours_Å": {"O131": "H142 0.96, H146 0.96", "H146": "O131 0.96"}, "bader_charges_e": {"O131": -1.24, "H146": 0.62}, "homo_lumo_gap_eV": {"r²SCAN+rVV10": 7.19, "HSE06-D3(BJ)": 7.96}}]}, "structures": {"about": "Positions in Å of the reacting groups and the atoms that hold them, with the vacuum along +z. The minima and saddles are r²SCAN+rVV10's. The slab is periodic in its plane, so two bonded atoms may be printed a cell apart.", "the path's start": "O87 -3.99 9.40 12.62; O91 -5.90 6.42 13.70; O94 -8.71 7.32 14.01; O96 -2.39 11.02 14.01; O99 -3.18 7.46 14.25; Zr105 -3.64 9.44 14.89; O108 -4.74 11.30 14.93; O110 -5.63 8.88 15.00; Zr115 -6.93 7.29 15.18; O118 -7.90 5.39 15.55; O120 -1.59 9.09 15.58; O121 -8.04 9.10 15.70; O125 -5.25 6.41 16.28; O131 -3.97 9.20 16.98; H142 -3.15 9.22 17.48; Cl145 -6.15 8.02 19.72; H146 -5.33 8.63 18.94", "the path's end": "O87 -4.00 9.41 12.64; O91 -5.89 6.39 13.74; O94 -8.71 7.31 14.04; O96 -2.42 11.02 13.99; O99 -3.17 7.43 14.22; Zr105 -3.65 9.42 14.79; O108 -4.70 11.25 15.15; O110 -5.63 8.85 15.01; Zr115 -6.97 7.30 15.30; O118 -7.89 5.31 15.47; O120 -1.64 9.10 15.57; O121 -8.06 9.17 15.61; O125 -5.07 6.45 16.25; O131 -3.88 8.70 16.98; H142 -3.00 8.49 17.31; Cl145 -7.38 7.32 17.86; H146 -4.37 7.83 16.86"}, "run_times": ["search for the step's paths with the learned potential PET-MAD and D3(BJ) (146 atoms): 5,095 s on 16 vCPUs (AMD EPYC).", "starts for a second search with the learned potential PET-MAD and D3(BJ) (146 atoms): 370 s on 8 vCPUs (AMD EPYC).", "searches for saddles and their ends with a learned potential, and not DFT (146 atoms): 45 s on one shared H100.", "single points on a second search's paths with the learned potential PET-MAD and D3(BJ) (146 atoms): 146 s on 4 vCPUs (AMD EPYC).", "r²SCAN+rVV10 relaxation in VASP, with the learned potential PET-MAD choosing the steps, 8 runs (143 to 144 atoms): 454 to 1,183 s each on 32 vCPUs (AMD EPYC, Intel Xeon).", "r²SCAN+rVV10 single point in VASP, after a rough start in RPBE, 10 runs (143 to 146 atoms): 392 to 717 s each on 32 vCPUs (AMD EPYC, Intel Xeon).", "r²SCAN+rVV10 relaxation of a molecule in VASP, with the learned potential PET-MAD choosing the steps, 2 runs (2 to 3 atoms): 57 to 105 s each on 8 vCPUs (AMD EPYC, Intel Xeon).", "r²SCAN+rVV10 single point of a molecule in VASP, after a rough start in RPBE, 2 runs (2 to 3 atoms): 75 to 91 s each on 8 vCPUs (AMD EPYC, Intel Xeon).", "r²SCAN+rVV10 search for saddles and their ends in VASP, with the learned potential PET-MAD choosing the steps (146 atoms): 2,139 s on 32 vCPUs (AMD EPYC).", "search for the lowest product with the learned potential PET-MAD and D3(BJ) (146 atoms): 484 s on 16 vCPUs (AMD EPYC).", "first guesses at the step's saddles with the learned potential PET-MAD and D3(BJ) (146 atoms): 477 s on 16 vCPUs (AMD EPYC).", "relaxations with a learned potential, and not DFT (143 atoms): 21 s on one shared H100.", "checks of the proposed structures with the learned potential PET-MAD and D3(BJ) (146 atoms): 55 s on 8 vCPUs (AMD EPYC).", "relaxations with the learned potential PET-MAD and D3(BJ) (143 atoms): 61 s on 8 vCPUs (AMD EPYC).", "rev-vdW-DF2 single point in VASP, after a rough start in RPBE, 4 runs (143 to 146 atoms): 281 to 373 s each on 16 vCPUs (AMD EPYC).", "RPBE single point in VASP, after a rough start in RPBE, 4 runs (143 to 146 atoms): 275 to 336 s each on 16 vCPUs (AMD EPYC).", "HSE06-D3(BJ) single point in VASP, after a rough start in RPBE, 4 runs (143 to 146 atoms): 983 to 1,960 s each on 32 vCPUs (AMD EPYC, Intel Xeon).", "rev-vdW-DF2 single point of a molecule in VASP, after a rough start in RPBE, 2 runs (2 to 3 atoms): 25 to 48 s each on 8 vCPUs (AMD EPYC).", "RPBE single point of a molecule in VASP, after a rough start in RPBE, 2 runs (2 to 3 atoms): 14 to 26 s each on 8 vCPUs (AMD EPYC).", "HSE06-D3(BJ) single point of a molecule in VASP, after a rough start in RPBE, 2 runs (2 to 3 atoms): 22 to 37 s each on 8 vCPUs (AMD EPYC).", "r²SCAN+rVV10 force constants by finite differences in VASP, 3 runs (143 to 146 atoms): 9,423 to 15,983 s each on 32 vCPUs (AMD EPYC, Intel Xeon).", "r²SCAN+rVV10 force constants by finite differences in VASP, 2 runs (2 to 3 atoms): 279 to 359 s each on 8 vCPUs (AMD EPYC)."]}